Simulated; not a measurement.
{"formula": "MgSiP2", "space_group": "I-42d", "property": "relaxed structure and ground state", "method": {"name": "PBE+D3", "program": "dft", "in_general": "The crystal is relaxed with density functional theory in a plane-wave PAW code, using PBE+D3, with spin. That is PBE, a GGA functional, with the D3(BJ) correction for dispersion forces. DFT starts from a learned potential's guess (PET-MAD or PET-OMat) where that lies near the starting structure, and from the starting structure too where the guess goes far. A few collinear magnetic orders are tried wherever a moment survives, and the relaxation keeps the starting symmetry unless such an order lowers it. All this is at 0 K, for perfectly ordered crystals, without zero-point energy, spin–orbit coupling or a Hubbard U."}, "values": {"volume_Å3_per_atom": 20.43, "density_g_per_cm3": 2.32, "formation_energy_eV_per_atom": -0.431, "band_gap_eV": 1.23, "least_direct_gap_eV": 1.23, "magnetic_order": "none"}, "structure": {"cell": {"a": 5.71, "c": 10.025}, "sites": [["Mg", "4a", 0, 0, 0], ["Si", "4b", 0, 0, 0.5], ["P", "8d", 0.2911, 0.25, 0.125]], "relaxed_in": "PBE+D3", "starting_structure": "a calculated one from the Open Quantum Materials Database", "before_relaxation": {"space_group": "I-42d", "cell": {"a": 5.737, "c": 10.253}, "sites": [["Mg", "4a", 0, 0, 0], ["Si", "4b", 0, 0, 0.5], ["P", "8d", 0.2911, 0.25, 0.125]]}}, "notes_on_the_results": {"notes": ["Relaxed MgSiP₂: space group I-42d, 8 atoms in the primitive cell, 20.43 Å³ per atom, 2.32 g/cm³", "Neighbours: Mg has 4 P at 2.52 Å [MgP₄ tetrahedron, angles 104 to 120°]. Si has 4 P at 2.24 Å [SiP₄ tetrahedron]. P has 2 Si at 2.24 Å (116° apart) and 2 Mg at 2.52 Å. The shortest Mg–Mg distance is 3.80 Å, Mg–Si 3.80 Å and Si–Si 3.80 Å.", "Formation energy: −0.431 eV per atom, from hcp Mg (space group P6_3/mmc), Si (space group Fd-3m) and black P (space group Cmce; measured enthalpies start from red P or else from white P, which lies higher).", "Magnetism: no moments survive from a start with parallel spins.", "Band gap (PBE+D3): 1.23 eV, direct, at Γ."]}, "run_times": {"this_calculation": ["PBE+D3 single point, 2 runs (8 atoms): 7 s (245 k-points) and 10 s (75 k-points, spin-polarised) on 4 vCPUs (Intel Xeon).", "PBE+D3 relaxation (8 atoms, 75 k-points, 6 steps): 20 s on 4 vCPUs (Intel Xeon).", "PBE+D3 single point with band energies, 2 runs (8 atoms, 75 k-points): 5 s (bands at 3 k-points) and 11 s (bands at 50 k-points) on 4 vCPUs (Intel Xeon).", "s-dftd3, D3 dispersion energies at several volumes (8 atoms): 2 s on 4 vCPUs (AMD EPYC).", "Together these used 3.7 vCPU-minutes."]}}